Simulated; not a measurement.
{"title": "A matched pair for the selective deposition of HfO₂: HfCp(NMe₂)₃, with EtI as the inhibitor, on Ru(0001) and on HfO₂", "precursor": "HfCp(NMe₂)₃ [(cyclopentadienyl)tris(dimethylamido)hafnium]", "inhibitor": "EtI [iodoethane]", "co-reactant": "H₂O [water]", "series": ["Selective deposition: HfCp(NMe₂)₃ [(cyclopentadienyl)tris(dimethylamido)hafnium], after each inhibitor, on two surfaces. The first is bare Ru(0001), and the second is amorphous HfO₂ with 6.7 OH per nm²"], "method": "Plane-wave PAW DFT, on periodic slabs. Learned potentials quenched any glass and proposed the poses and paths, and r²SCAN+rVV10 refined the lowest, so it gives the structures, bond lengths and charges. The other functionals' energies are single points on those structures, with hybrids only where the slab has a gap. A lower pose or path may exist, and only a few sorts of first reaction were searched. On a layer those were up to three sorts at what is left of the surface, and one attack on the inhibitor.", "known_errors": "Such calculations failed our test of whether they predict a measured selectivity. A kinetic rule, which we fixed beforehand, turned their energies into a call of growth on one surface, on the other, or with no selectivity. It was right for 22 of 50 published cases (44%), where always saying “no selectivity” is right for 25. Of the 25 selective cases it got 6 and had 3 backwards, and it called 9 of the other 25 selective. Where all the functionals agreed it was right for 19 of 38. On 24 further cases it got 11, as does that same guess. This tests the slabs, the energies and that rule together, and says nothing of any one energy's accuracy. The simpler comparisons of rates that are given here weren't tested themselves, and neither they nor the methods' agreement should be read as a forecast of whether or where a film grows. Each surface is one small, ideal patch, which is taken to stay as it is. A rate is that of the most reactive site that was found, however scarce, so a face with few such sites can seem as reactive as one with many. Steps, grain boundaries, dirt, later reactions, the precursor's decomposition in the gas and the growth of nuclei are left out, so a ratio of first steps' rates isn't a film's selectivity. This method's transition states missed our check against measurements: r²SCAN+rVV10 put 18 of 19, mostly of small molecules on silicon and metals, lower against the gas than experiments do, and was off by 0.38 eV on average (76% of their mean size, or 3.7 decades in a rate at 250 °C), and rev-vdW-DF2 by 0.30 eV (59%). A second check judged r²SCAN+rVV10's mean errors by pass marks that we fixed beforehand. Its measurements are mostly of small molecules, and its desorptions mostly of weakly bound ones, near 200 K. The 55 free-energy barriers to desorption from metals were 22% off, mostly too high, which passes, but is no better than guessing one value for all (rev-vdW-DF2 was 30% off, mostly too low, and misses). Without Au and Ag r²SCAN+rVV10's error is 32%, which would miss. The 31 on bare oxides and graphite were 18% off, which passes (rev-vdW-DF2 was 29% off, and misses). The 20 prefactors of desorption were 1.5 decades off, mostly too high, which only just passes, but is no better than guessing one value for all. The 16 free-energy barriers to a first reaction on metals were 26% off, mostly too low, which misses (rev-vdW-DF2 was 26% off, mostly too low, and misses). The 14 free-energy barriers to a layer's decomposition on metals were 51% off, mostly too high, which misses, and is no better than guessing one value for all (rev-vdW-DF2 was 50% off, and misses). The worst was four times too high, in a perfect layer that left its fragments no free site, and 3 more layers gave no value. The 10 chances that a precursor reacts at a collision were 4.2 decades off, too high in 8, which misses, and is no better than guessing one value for all (rev-vdW-DF2 was 4.0 decades off, too high in 8, and misses). About half of those references are our estimates from the dose that saturates a face, whereas the calculation is for its best site. The 12 chances that H₂ or CH₄ reacts at a collision with a metal were 1.6 decades off, too high in 12, which passes (rev-vdW-DF2 was 1.0 decades off, too high in 10, and passes). The 43 full layers' densities were 27% off, which misses. On metals the outcome was right for 42 of 43 molecules that react on heating, and 18 of 27 that leave whole, which misses. Another 5 of its slowest cases hadn't ended. No rate was checked for a precursor of Mo, Ru or Hf, on a native oxide, or for any precursor on a layer.", "definitions": "Energies are electronic ones, in eV, with no zero-point term. A binding energy, a top and a reaction energy count from the surface and the molecule apart, and are negative where they lie lower. A reaction's top is its highest saddle, or what stands in for one, and its products may lie higher still. Its barrier is that top above the whole molecule's bound state, as it's given. No barrier was searched between that state and the gas or a path's start, so the desorption barrier is taken as the binding's size. A reaction's values are those of the site where its path was followed, and its product may lie lower at another. A table of the fastest reaction's rates takes each method's own fastest at each temperature. But on a layer each reaction's way in from the gas was followed too, and gives the top where it's the harder step. A layer's loss counts from the intact layer, with any co-reactant apart. It's that of one of the better-held molecules, so a weaker one may go sooner, and the last ones later. A method that has no value for it is given r²SCAN+rVV10's in the fates. Those and the uptakes are a freshly dosed layer's, before any co-reactant. A star marks what is bound to the surface, and ·H a molecule or ligand that has taken up a hydrogen.", "rates": {"about": "Rates are by transition-state theory, from each named method's energies on r²SCAN+rVV10's structures, with a value for each temperature. The spread is the range of the methods' logarithms. rev-vdW-DF2 and optB88-vdW are close kin, so their agreement shows little. Gases are ideal, with their translation, rigid rotation, symmetry number and spin. Calculated vibrations are r²SCAN+rVV10's harmonic ones, of the whole molecule and of the surface's light atoms that it engages. A small imaginary one counts as real, and any under 50 cm⁻¹ is raised to that. Estimated vibrations come from a rule of ours, which turns a gas's rigid motions into soft vibrations and is fitted to calculated ones, so their prefactors are only typical ones. On 919 calculated states, most of them outside that fit, it misses the free energy's thermal part by 12% on average (about 13-fold in a rate at 280 °C), and by far more with bulky ligands, so it's shifted to match a like calculated state where there is one. For a bulky precursor that is bonded or reacting on an insulator's layer, that shift instead comes from fits of ours to how tightly its structure is held, made on about 4,000 calculated states. With each face left out in turn, they miss those states' thermal part by 5% on average (about threefold in a rate at 250 °C). They're less sure in the most crowded states, and at a top that is no saddle. On a conductor's layer the same fits are used, and are less sure, since they were made on insulators. They're corrected there by half of their mean miss on the clean face, for that precursor or else for others. Every site is taken to cover 0.2 nm², to match the calculated one, to ignore its neighbours and to trap each molecule that strikes it while it's empty. Desorption follows from that by detailed balance. “At once” marks a constant over kT/h, about 10¹³ s⁻¹, where this theory fails and no spread is given. A reaction's rate is how fast an unreacted site is converted for good, if that were its only reaction. A product can fall back until its by-product leaves, or until a further step uses it up, which is assumed to take a second. Only the time that a site spends unreacted is counted, so a rate can exceed that step's. A layer's group that leaves as a molecule counts as lost only once it's in the gas. An H atom that splits off an arriving molecule on a metal is assumed not to return. The rate includes the wait for a molecule, so it can't exceed the collisions, and methods that all reach that limit may still differ on the barrier. Tunnelling, other conformers and a weakly bound molecule's free gliding are left out, so the spread isn't the whole error. These are single steps on an ideal face, and not rates of growth.", "celsius": [150, 250, 350], "pressures_Pa": {"precursor": 10, "inhibitor": 100, "co-reactant": 100}}, "surfaces": {"Ru(0001)": {"is": "bare Ru(0001)", "work_function_eV": {"r²SCAN+rVV10": 5.15}}, "HfO₂": {"is": "amorphous HfO₂ with 6.7 OH per nm²", "note": "This is one patch of 1.2 nm² of one glass, whose sites differ from each other and from other patches'.", "slab's_band_edges_from_the_vacuum_eV": {"r²SCAN+rVV10": {"highest_filled": -5.69, "lowest_empty": -1.4}, "HSE06-D3(BJ)": {"highest_filled": -6.39, "lowest_empty": -1.07}}}}, "precursor_on_the_clean_surfaces": {"HfO₂": {"doubts": ["Some of these results are doubtful; see the notes after them."], "whole_molecule": {"held_by": "1 bond between its Hf and the face's O, 1 bond between its N and the face's Hf and 1 hydrogen bond between its N and the face's H", "shortest_distances_Å": {"its Hf to the face's O": 2.12, "its N to the face's Hf": 2.43, "its N to the face's H": 1.7}, "its_most_stretched_bond": "Hf–N, by 14%", "bader_charge_of_the_bound_molecule_e": 0.07, "binding_energy_eV": {"r²SCAN+rVV10": -1.75, "rev-vdW-DF2": -1.42, "optB88-vdW": -1.76, "HSE06-D3(BJ)": -1.78, "ωB97M-V": -1.88, "spread": "0.46 eV (26%)"}, "vibrations": "calculated"}, "fastest_reaction_by_r²SCAN+rVV10_at_250_C": {"equation": "O–H* + HfCp(NMe₂)₃ → O–Hf(C₅H₅)(NMe₂)₂* + HNMe₂", "doubts": ["Some of these results are doubtful; see the notes after them."], "sort": "exchange of its NMe₂ with the face's O–H", "lengths_at_its_top_Å": {"O–H, parting": 1.12, "H–N, forming": 1.45, "Hf–O, forming": 2.11}, "reaction_energy_with_the_by_product_in_the_gas_eV": {"r²SCAN+rVV10": -1.68, "rev-vdW-DF2": -1.4, "optB88-vdW": -1.63, "HSE06-D3(BJ)": -1.87, "ωB97M-V": -1.83, "spread": "0.47 eV (28%)"}, "the_same_with_the_product_settled_to_a_lower_form_which_the_rates_do_not_use_eV": {"r²SCAN+rVV10": -1.89, "rev-vdW-DF2": -1.62, "optB88-vdW": -1.85, "HSE06-D3(BJ)": -2.09, "ωB97M-V": -2.02, "spread": "0.47 eV (25%)"}, "desorption_barrier_of_the_by_product_eV": {"r²SCAN+rVV10": 0.79, "rev-vdW-DF2": 0.63, "optB88-vdW": 0.79, "HSE06-D3(BJ)": 0.6, "ωB97M-V": 0.87, "spread": "0.27 eV (34%)"}, "vibrations": "calculated", "log10_prefactor_per_second_at_250_C": 12.5, "notes_on_the_results": {"doubts": ["Another proposed path, which might be lower, came to nothing in DFT."]}}, "other_reactions": [{"equation": "HfCp(NMe₂)₃ → Hf(C₅H₅)(NMe₂)₂* + NMe₂*", "doubts": ["Some of these results are doubtful; see the notes after them."], "notes_on_the_results": {"doubts": ["No barrier was found.", "At 250 °C its product mostly falls back.", "Its path starts from a shallow minimum 1.08 eV above the bound molecule in r²SCAN+rVV10, so a molecule that has settled needs at least that much.", "On its path the molecule comes near its periodic image, so the values include that contact.", "Its reaction energy is that of a lower form of the product, to which no way was calculated."]}}, {"equation": "O–H* + HfCp(NMe₂)₃ → O–Hf(NMe₂)₃* + CpH", "doubts": ["Some of these results are doubtful; see the notes after them."], "r²SCAN+rVV10": {"reaction_energy_with_the_by_product_in_the_gas_eV": -0.36, "the_same_with_the_product_settled_to_a_lower_form_which_the_rates_do_not_use_eV": -1.19}, "notes_on_the_results": {"doubts": ["On its path the molecule comes near its periodic image, so the values include that contact."]}}], "notes_on_the_results": {"doubts": ["The face has rearranged under the bound molecule, in that 1 of its Hf–O bonds parted. The binding includes that, and no barrier to it was searched for."]}}}, "inhibitor_on_the_clean_surfaces": {"Ru(0001)": {"whole_molecule": {"held_by": "3 bonds between its I and the face's Ru", "shortest_distances_Å": {"its I to the face's Ru": 2.68}, "its_most_stretched_bond": "C–I, by 4%", "bader_charge_of_the_bound_molecule_e": 0.11, "binding_energy_eV": {"r²SCAN+rVV10": -1.62, "rev-vdW-DF2": -1.41, "optB88-vdW": -1.37, "spread": "0.25 eV (15%)"}, "vibrations": "calculated", "desorption": {"log10_prefactor_per_second_at_250_C": 16.3, "log10_rate_constant_per_second": {"r²SCAN+rVV10": [-2.1, 1.5, 3.8], "rev-vdW-DF2": [0.5, 3.5, 5.5], "optB88-vdW": [0.9, 3.9, 5.9], "spread": [3.0, 2.4, 2.1]}}}, "fastest_reaction_by_r²SCAN+rVV10_at_250_C": {"equation": "EtI → C₂H₄* + I* + H*, in which further bonds part too", "doubts": ["Some of these results are doubtful; see the notes after them."], "sort": "scission of one of its C–H bonds", "lengths_at_its_top_Å": {"C–H, parting": 1.17}, "bader_charge_of_the_gas's_atoms_at_its_end_e": -0.84, "reaction_energy_eV": {"r²SCAN+rVV10": -3.89, "rev-vdW-DF2": -3.39, "optB88-vdW": -3.15, "spread": "0.74 eV (19%)"}, "vibrations": "calculated", "log10_prefactor_per_second_at_250_C": 13.6, "notes_on_the_results": {"doubts": ["Another proposed path, which might be lower, came to nothing in DFT.", "Bonds other than its own changed too, and the energies include that.", "Its reaction energy is that of a lower form of the product, to which no way was calculated."]}}, "other_reactions": [{"equation": "EtI → I* + C₂H₅*", "r²SCAN+rVV10": {"reaction_energy_eV": -3.34}}]}, "HfO₂": {"whole_molecule": {"held_by": "1 bond between its I and the face's Hf", "shortest_distances_Å": {"its I to the face's Hf": 3.53}, "bader_charge_of_the_bound_molecule_e": 0.03, "binding_energy_eV": {"r²SCAN+rVV10": -0.84, "rev-vdW-DF2": -0.71, "optB88-vdW": -0.89, "HSE06-D3(BJ)": -1.02, "ωB97M-V": -0.92, "spread": "0.31 eV (37%)"}, "vibrations": "calculated", "desorption": {"log10_prefactor_per_second_at_250_C": 16.2, "log10_rate_constant_per_second": {"r²SCAN+rVV10": [7.5, 9.2, 10.3], "rev-vdW-DF2": [9.1, 10.5, 11.4], "optB88-vdW": [6.9, 8.7, 9.9], "HSE06-D3(BJ)": [5.3, 7.4, 8.8], "ωB97M-V": [6.5, 8.4, 9.6], "spread": [3.8, 3.1, 2.6]}}}, "fastest_reaction_by_r²SCAN+rVV10_at_250_C": {"equation": "EtI → I* + C₂H₅*", "sort": "scission of its C–I bond", "lengths_at_its_top_Å": {"C–I, parting": 2.8, "C–O, forming": 2.12, "I–Hf, forming": 3.19}, "bader_charge_of_the_gas's_atoms_at_its_end_e": -0.13, "reaction_energy_eV": {"r²SCAN+rVV10": -1.41, "rev-vdW-DF2": -1.14, "optB88-vdW": -1.27, "HSE06-D3(BJ)": -1.61, "ωB97M-V": -1.46, "spread": "0.47 eV (33%)"}, "vibrations": "calculated and estimated", "log10_prefactor_per_second_at_250_C": 12.8}, "other_reactions": [{"equation": "O–H* + EtI → O–C₂H₅* + HI", "r²SCAN+rVV10": {"reaction_energy_with_the_by_product_in_the_gas_eV": 0.3}}]}}, "inhibitor_layers": {"Ru(0001)": {"form": "a layer of C₂H₄ and I from EtI, held by C–Ru bonds (EtI → C₂H₄* + I* + ½ H₂)", "doubts": ["Some of these results are doubtful; see the notes after them."], "molecules_in_the_cell": 4, "molecules_per_nm2": 2.5, "height_Å": 2.7, "bonds_to_the_face_of_its_largest_fragment": {"C–Ru": {"for_each_molecule": 4.0, "mean_Å": 2.29}}, "share_of_the_face_hidden_from_above": 0.78, "widest_opening_from_above_Å": 2.9, "widest_opening_with_one_missing_Å": 5.2, "energy_of_adding_the_first_eV": {"r²SCAN+rVV10": -3.25, "rev-vdW-DF2": -2.88, "optB88-vdW": -2.7, "spread": "0.55 eV (17%)"}, "notes_on_the_results": {"doubts": ["A lone molecule's first product reacted further as DFT relaxed it, and the layer is of what it became. In a crowded layer that might not happen."]}}, "HfO₂": {"form": "a layer of C₂H₅ and I from EtI, held by C–O bonds (EtI → C₂H₅* + I*)", "molecules_in_the_cell": 2, "molecules_per_nm2": 1.7, "height_Å": 1.7, "bonds_to_the_face_of_its_largest_fragment": {"C–O": {"for_each_molecule": 1.0, "mean_Å": 1.45}}, "share_of_the_face_hidden_from_above": 0.51, "widest_opening_from_above_Å": 4.7, "widest_opening_with_one_missing_Å": 6.7, "face's_protons_left_in_the_cell": {"O–H": 8}, "energy_of_adding_the_first_eV": {"r²SCAN+rVV10": -1.44, "rev-vdW-DF2": -1.13, "optB88-vdW": -1.29, "HSE06-D3(BJ)": -1.66, "ωB97M-V": -1.55, "spread": "0.53 eV (37%)"}, "loss_by_heat": {"equation": "C₂H₅* → C₂H₄ + H*", "reaction_energy_with_the_by_product_in_the_gas_eV": {"r²SCAN+rVV10": 1.58, "rev-vdW-DF2": 1.45, "optB88-vdW": 1.5, "HSE06-D3(BJ)": 1.66, "ωB97M-V": 1.51, "spread": "0.21 eV (13%)"}, "vibrations": "calculated", "log10_rate_per_molecule_per_second": {"r²SCAN+rVV10": [-10.1, -5.7, -2.7], "rev-vdW-DF2": [-8.7, -4.6, -1.7], "optB88-vdW": [-8.5, -4.4, -1.6], "HSE06-D3(BJ)": [-12.4, -7.6, -4.2], "ωB97M-V": [-13.2, -8.2, -4.7], "spread": [4.7, 3.8, 3.1]}}, "loss_by_H₂O": {"equation": "C₂H₅* + H₂O → C₂H₆O + H*", "reaction_energy_with_the_by_product_in_the_gas_eV": {"r²SCAN+rVV10": 0.22, "rev-vdW-DF2": 0.18, "optB88-vdW": 0.27, "HSE06-D3(BJ)": 0.26, "ωB97M-V": 0.29, "spread": "0.11 eV (50%)"}, "vibrations": "calculated", "log10_rate_per_molecule_per_second": {"r²SCAN+rVV10": [-12.0, -9.4, -7.6], "rev-vdW-DF2": [-12.0, -9.4, -7.6], "optB88-vdW": [-11.1, -8.6, -6.9], "HSE06-D3(BJ)": [-15.3, -12.0, -9.8], "ωB97M-V": [-15.0, -11.8, -9.6], "spread": [4.2, 3.4, 2.9]}}}}, "precursor_on_a_full_layer": {"Ru(0001)": {"cell": "1.57 nm², with 128 atoms in the slab and its layer, 2×2 k-points and a cutoff of 510 eV", "whole_molecule": {"held_by": "no bond or hydrogen bond, going by distances", "shortest_distances_Å": {"its H to an inhibitor's I": 3.12}, "height_of_its_Hf_above_the_undisturbed_layer's_highest_heavy_atom_Å": 3.7, "bader_charge_of_the_bound_molecule_e": -0.03, "binding_energy_eV": {"r²SCAN+rVV10": -0.94, "rev-vdW-DF2": -0.75, "optB88-vdW": -1.0, "spread": "0.25 eV (27%)"}, "vibrations": "estimated", "desorption": {"log10_prefactor_per_second_at_250_C": 19.1, "log10_rate_constant_per_second": {"r²SCAN+rVV10": [9.3, 11.2, 12.4], "rev-vdW-DF2": [11.5, 13.0, "at once"], "optB88-vdW": [8.5, 10.6, 11.9], "spread": [3.0, 2.4, null]}}}, "fastest_reaction_by_r²SCAN+rVV10_at_250_C": {"equation": "HfCp(NMe₂)₃ → C₁₁H₂₂HfN₃* + H*, by C–H scission", "doubts": ["Some of these results are doubtful; see the notes after them."], "sort": "scission of one of its C–H bonds", "lengths_at_its_top_Å": {"C–H, parting": 2.2}, "reaction_energy_eV": {"r²SCAN+rVV10": -0.35, "rev-vdW-DF2": -0.13, "optB88-vdW": -0.33, "spread": "0.22 eV (63%)"}, "vibrations": "estimated", "log10_prefactor_per_second_at_250_C": 12.8, "notes_on_the_results": {"doubts": ["By r²SCAN+rVV10 at 250 °C its H could return within a second, so its rate holds only if that H is carried off.", "Its saddle wasn't followed down to the reactants and the products.", "Its product has a HfC₁₁H₂₂N₃ with no bond to the face or the layer. Whether that would stay wasn't calculated."]}}}, "HfO₂": {"note": "These take the layer as given, though r²SCAN+rVV10 doesn't show it to stay at 150 °C.", "not_searched": ["The clean face's reaction O–H* + HfCp(NMe₂)₃ → O–Hf(NMe₂)₃* + CpH wasn't searched here.", "The clean face's reaction HfCp(NMe₂)₃ → Hf(C₅H₅)(NMe₂)₂* + NMe₂* wasn't searched here."], "whole_molecule": {"held_by": "no bond or hydrogen bond, going by distances", "shortest_distances_Å": {"its H to the face's Hf": 3.21}, "height_of_its_Hf_above_the_undisturbed_layer's_highest_heavy_atom_Å": 2.0, "bader_charge_of_the_bound_molecule_e": 0.01, "binding_energy_eV": {"r²SCAN+rVV10": -1.05, "rev-vdW-DF2": -0.93, "optB88-vdW": -1.28, "HSE06-D3(BJ)": -1.17, "ωB97M-V": -1.13, "spread": "0.35 eV (33%)"}, "vibrations": "estimated", "desorption": {"log10_prefactor_per_second_at_250_C": 19.1, "log10_rate_constant_per_second": {"r²SCAN+rVV10": [8.0, 10.1, 11.5], "rev-vdW-DF2": [9.4, 11.2, 12.5], "optB88-vdW": [5.2, 7.9, 9.7], "HSE06-D3(BJ)": [6.5, 8.9, 10.6], "ωB97M-V": [7.0, 9.3, 10.9], "spread": [4.2, 3.3, 2.8]}}}, "other_reactions": [{"doubts": ["Its top is a structure with a sum of its reacting bonds' lengths held where, in DFT's own scan along that, the force on its spring changed sign.", "Some of these results are doubtful; see the notes after them."], "notes_on_the_results": {"doubts": ["Its top is a constrained structure, and no saddle.", "Other bonds changed too, or an inhibitor was pushed up, and the energies include that."]}}]}}, "precursor_on_a_layer_with_one_molecule_missing": {"Ru(0001)": {"cell": "1.57 nm², with 121 atoms in the slab and its layer, 2×2 k-points and a cutoff of 510 eV", "not_searched": ["No further reaction was searched, since in the learned potential the precursor reacts freely with the face itself."], "whole_molecule": {"held_by": "bonding of its C to the face's Ru", "shortest_distances_Å": {"its C to the face's Ru": 2.15}, "height_of_its_Hf_above_the_undisturbed_layer's_highest_heavy_atom_Å": 2.1, "bader_charge_of_the_bound_molecule_e": -0.27, "binding_energy_eV": {"r²SCAN+rVV10": -2.15, "rev-vdW-DF2": -1.77, "optB88-vdW": -1.79, "spread": "0.38 eV (18%)"}, "vibrations": "estimated", "desorption": {"log10_prefactor_per_second_at_250_C": 20.2, "log10_rate_constant_per_second": {"r²SCAN+rVV10": [-5.7, -0.8, 2.6], "rev-vdW-DF2": [-1.2, 2.9, 5.7], "optB88-vdW": [-1.4, 2.8, 5.5], "spread": [4.5, 3.7, 3.1]}}}, "fastest_reaction_by_r²SCAN+rVV10_at_250_C": {"equation": "HfCp(NMe₂)₃ → C₁₁H₂₂HfN₃* + H*, by C–H scission", "doubts": ["Some of these results are doubtful; see the notes after them."], "sort": "scission of one of its C–H bonds", "lengths_at_its_top_Å": {"C–H, parting": 1.45}, "reaction_energy_eV": {"r²SCAN+rVV10": -1.85, "rev-vdW-DF2": -1.41, "optB88-vdW": -1.49, "spread": "0.44 eV (24%)"}, "vibrations": "estimated", "log10_prefactor_per_second_at_250_C": 13.5, "notes_on_the_results": {"doubts": ["By r²SCAN+rVV10 at 250 °C its H could return within a second, so its rate holds only if that H is carried off."]}}}, "HfO₂": {"note": "These take the layer as given, though r²SCAN+rVV10 doesn't show it to stay at 150 °C.", "not_searched": ["The clean face's reaction O–H* + HfCp(NMe₂)₃ → O–Hf(NMe₂)₃* + CpH wasn't searched here.", "The clean face's reaction HfCp(NMe₂)₃ → Hf(C₅H₅)(NMe₂)₂* + NMe₂* wasn't searched here."], "whole_molecule": {"held_by": "no bond or hydrogen bond, going by distances", "shortest_distances_Å": {"its C to the face's Hf": 3.19}, "height_of_its_Hf_above_the_undisturbed_layer's_highest_heavy_atom_Å": 0.2, "bader_charge_of_the_bound_molecule_e": 0.0, "binding_energy_eV": {"r²SCAN+rVV10": -1.36, "rev-vdW-DF2": -1.13, "optB88-vdW": -1.55, "HSE06-D3(BJ)": -1.62, "ωB97M-V": -1.52, "spread": "0.49 eV (36%)"}, "vibrations": "estimated", "desorption": {"log10_prefactor_per_second_at_250_C": 19.1, "log10_rate_constant_per_second": {"r²SCAN+rVV10": [4.3, 7.1, 9.0], "rev-vdW-DF2": [6.9, 9.3, 10.8], "optB88-vdW": [1.9, 5.2, 7.5], "HSE06-D3(BJ)": [1.1, 4.6, 6.9], "ωB97M-V": [2.3, 5.5, 7.7], "spread": [5.8, 4.7, 3.9]}}}, "fastest_reaction_by_r²SCAN+rVV10_at_250_C": {"equation": "O–H* + HfCp(NMe₂)₃ → O–Hf(C₅H₅)(NMe₂)₂* + HNMe₂", "doubts": ["Some of these results are doubtful; see the notes after them."], "sort": "exchange of its NMe₂ with the face's O–H", "lengths_at_its_top_Å": {"O–H, parting": 1.22, "H–N, forming": 1.33, "Hf–O, forming": 3.74}, "desorption_barrier_of_the_by_product_eV": {"r²SCAN+rVV10": 0.3, "rev-vdW-DF2": 0.1, "optB88-vdW": 0.29, "HSE06-D3(BJ)": 0.18, "ωB97M-V": 0.5, "spread": "0.40 eV (133%)"}, "vibrations": "calculated and estimated", "log10_prefactor_per_second_at_250_C": 11.8, "notes_on_the_results": {"doubts": ["The search moved inhibitors by up to 2.1 Å across the face, and the energies include that. No barrier to those moves was calculated, so the layer may block more than this shows.", "Other bonds changed too, or an inhibitor was pushed up, and the energies include that."]}}, "other_reactions": [{"equation": "[I]* + HfCp(NMe₂)₃ → NMe₂* + [I]Hf(C₅H₅)(NMe₂)₂, where the inhibitor's group is in square brackets, and the product has changes beyond this equation (with the last product in the gas, 1 N–H bond formed with the surface's H)", "doubts": ["Some of these results are doubtful; see the notes after them."], "notes_on_the_results": {"doubts": ["Other bonds changed too, or an inhibitor was pushed up, and the energies include that."]}}]}}, "comparison": {"about": "These are calculated steps on ideal slabs, and no forecast of whether or where a film grows, even where the methods agree. A rule that we built on such steps called 22 of 50 published cases of selective deposition rightly (44%), where always saying “no selectivity” gets 25. What follows comes from the same states as the rates above. The precursor's uptake is how often an empty site gains it for at least a second. Where the bound molecule stays that long, every collision is assumed to count, less any that a calculated saddle before that state turns back. Otherwise it's the collisions times the chance of its likeliest reaction that leaves its central atom there. It has a range where a product can fall back or carry that atom off, or where the whole molecule, if it ignored its neighbours, would fill most sites but leaves within a second, as the further step that uses that state up takes a second or no time. Where r²SCAN+rVV10 has a by-product leave within that second, its calculated exit is the further step, and gives no range. By our own criterion the inhibitor stays where a lone molecule takes the layer's form within 100 s at 100 Pa, and then can't return to the gas within a second. A form that loses an H to a metal, or an acidic one to a bare metallic nitride's N or a metal's adsorbed O (whose hop to the metal is assumed), stays instead unless it's over 0.2 eV uphill in free energy, with that H adsorbed or gone as H₂ at 0.1 Pa, and always where we lack the H's energy. The layer is then taken to be complete, unless heat removes one of its molecules, or takes one over the top of a scission on a metal (other than a β hydrogen's), within a second, which may only thin it, and the precursor then has no rate. Nor has it where a form that wouldn't last crosses such a top, or loses one of two fragments other than H, sooner than it returns to the gas. Otherwise, where no form stays the surface is taken to be clean, though a few molecules may still break there, and where only another form does, whose layer wasn't calculated, the precursor has no rate. A layer is full by our own cut-off on what a further molecule gains, and a missing molecule's site is as it was before the inhibitor came. Further bonds, cross-links and reactions of a molecule's leftover ligands are left out, and only a few sorts of loss were searched. A form that has given off a by-product is assumed not to return, though on a hydroxylated oxide it might, by taking a neighbouring OH's proton.", "the_inhibitor's_fate": {"Ru(0001)": {"note": "These leave out its decomposition, which has no calculated rate.", "r²SCAN+rVV10": ["stays as fragments unless it decomposes", "stays as fragments unless it decomposes", "stays as fragments unless it decomposes"], "rev-vdW-DF2": ["stays as fragments unless it decomposes", "stays as fragments unless it decomposes", "stays as fragments unless it decomposes"], "optB88-vdW": ["stays as fragments unless it decomposes", "stays as fragments unless it decomposes", "stays as fragments unless it decomposes"]}, "HfO₂": {"r²SCAN+rVV10": ["reacts too slowly to stay", "stays", "stays but may not fill its layer"], "rev-vdW-DF2": ["reacts too slowly to stay", "reacts too slowly to stay", "doesn't stay"], "optB88-vdW": ["stays", "stays", "stays in another form"], "HSE06-D3(BJ)": ["reacts too slowly to stay", "stays", "stays"], "ωB97M-V": ["reacts too slowly to stay", "reacts too slowly to stay", "reacts too slowly to stay"]}}, "log10_of_the_precursor's_uptake_on_Ru(0001)_over_that_on_HfO₂": {"without the inhibitor": {"r²SCAN+rVV10": [0.0, 0.0, 0.0], "rev-vdW-DF2": [0.0, 0.0, 0.3], "optB88-vdW": [0.0, 0.0, 0.0], "spread": [0.0, 0.0, 0.3]}}, "at_250_C": {"the inhibitor": "By r²SCAN+rVV10, on Ru(0001) the inhibitor stays as fragments unless it decomposes, and on HfO₂ it stays. On Ru(0001) the layer is of what a lone molecule went on to become (EtI → C₂H₄* + I* + ½ H₂) after scission of one of its C–H bonds, which might not happen in a crowd. On Ru(0001) one more molecule would still lower the free energy, by about 0.3 eV, so a real layer may be denser, and may block better. On Ru(0001) no rate is given for the layer's loss by heat or H₂O. By rev-vdW-DF2 and ωB97M-V, on HfO₂ it reacts too slowly to stay. The film's own surface is like HfO₂, so in this model further doses of the inhibitor would fare on the film as they do there.", "without the inhibitor": "By r²SCAN+rVV10, on Ru(0001) the precursor binds by 3.5 eV and stays, and is assumed to be taken up at every collision, which is an upper limit, as any barrier on its way in is left out. On HfO₂ the precursor is taken up by reacting (O–H* + HfCp(NMe₂)₃ → O–Hf(C₅H₅)(NMe₂)₂* + HNMe₂), at about 10^4 s⁻¹. Its calculated uptake is within tenfold on the two by all 3 methods. It's over 1 s⁻¹ on both by all 3 methods."}}}